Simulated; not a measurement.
{"material": "amorphous SiO₂/largely crystalline HfO₂ with an oxide layer of 75% La and 25% Tc", "family": "dipole layers between amorphous silica and largely crystalline hafnia", "design": {"dopant": "La", "codopant": "Tc", "share": 25}, "added_cations_1e14_per_cm2": {"La": 5.44, "Tc": 1.81}, "method": "Learned potentials made this structure. NEP89 quenched the two films, and PET-MAD relaxed them, and then, with every mass set to 25 u, melted the middle of the stack at 5000 K, held it at 3200 K for 4.5 ps, cooled it to 1400 K in 9 ps and then to 100 K, and relaxed it. r²SCAN at 500 eV (PAW, Γ point, dipole correction) then relaxed it for up to 12 steps, towards 0.12 eV/Å. Atoms tagged 0 stayed where the potentials put them, and those tagged 2 moved as one body. The undoped stacks' and crystalline oxides' values were calculated beforehand in the DFT code, with the same PAW files. A threshold shift is the vacuum step of a blank, which is the same stack with a layer of HfO₂, less this stack's. In trials with Tc alone, no chain of bonds joined the silica to the hafnia in 8 of 11 cells. The shift of such a cell is that of two separate faces with the oxide between them, and not of a bonded gate stack.", "check_against_measurements": "This method missed its check: for six elements, differences between mean shifts were 0.32 V off, where 0.25 was allowed and predicting no change gives 0.44. That supports a large change's direction, and not its size. The other quantities are unchecked. No measured shift was compared for Tc.", "limits": "There is no silicon channel, gate metal or fixed charge, and the layer was put at the interface by hand. The potentials have no explicit long-range electrostatics. PET-MAD's energies favour large dipoles more than r²SCAN's do, so it probably exaggerates differences between layers. The slab's free faces can set its gap. The melt's height is fixed by an assumed volume for each oxide, which the added thickness mostly repeats.", "note": "This is one small glass. Its step scatters from glass to glass by 0.6 to 1.2 V, depending on the layer, so only the mean of many is a prediction. A state's shares are as the DFT code divides it among the atoms, and another division would give other shares.", "zero_of_the_shifts": "The blank only adds HfO₂ to HfO₂, which should shift nothing, yet its vacuum step lies 0.26 ± 0.05 V from that of the stack with no layer, for an unknown cause. So the zero of these shifts is unsure by about that much, and those from the blank were mostly more negative than the measured ones.", "threshold_shift_of_all_cells_V": {"mean": -0.511, "standard_error": 0.071, "cells": 113, "mean_from_the_stack_with_no_layer": -0.247}, "r2SCAN": {"vacuum_step_hafnia_less_silica_eV": -1.677, "slab_gap_eV": 0.998, "highest_filled_state_shares": {"O": 0.94, "Si": 0.04, "Hf": 0.0, "La": 0.02, "Tc": 0.0}, "lowest_empty_state_shares": {"O": 0.48, "Si": 0.0, "Hf": 0.02, "La": 0.01, "Tc": 0.49}, "threshold_shift_V": 0.033, "largest_force_left_eV_per_angstrom": 0.117, "dopants": {"La": {"effective_coordination_number": 5.21, "oxygen_bond_angstrom": 2.394, "share_of_its_oxygens_on_Si": 0.48, "share_of_its_oxygens_on_Hf": 0.4}, "Tc": {"effective_coordination_number": 4.03, "oxygen_bond_angstrom": 1.739, "share_of_its_oxygens_on_Si": 0.0, "share_of_its_oxygens_on_Hf": 0.56}}, "Si_O_Si_bridges": 43, "oxygens_on_one_Si": 10, "O_O_bonds": 0}, "structure_from_the_learned_potentials": {"cell_angstrom": [10.5, 10.5, 30.0], "elements": "O Si Si O O Si Si O O Si O O Si O O O O O Si O O O O O O O O O Si O O Si O O O Si Si O O O Si O O O Si O O Si O O Si Si Si O Si O O O O Si O O Si Si Si O Si Si O O O O O O Hf O Hf Hf O O O O Hf Hf O Hf O O O O O O Hf Hf O O Hf Hf O O Hf O O Hf Hf O O O O Hf Hf O O Hf O O Hf O O O O O Hf O O Hf O Hf O Hf O O O O Hf O O O Hf O O O O Hf O La O O O O La O O O O O La Tc O La Tc O O O La O La O", "tags": "011101000001011010001111010101010000000011110111101000111001010111011001112211222121221112221211221122122221111211211122121212111222221211221121111111111111111111111111", "positions_angstrom": [[0.079, 10.281, 7.673], [9.084, 3.731, 11.123], [10.052, 7.435, 13.517], [1.056, 3.447, 9.774], [1.404, 2.57, 7.469], [6.841, 3.742, 9.05], [5.028, 10.358, 7.037], [2.867, 2.865, 5.359], [10.083, 4.404, 7.692], [9.795, 4.608, 6.081], [2.537, 8.238, 8.441], [8.379, 3.572, 9.677], [1.362, 2.436, 5.847], [9.839, 10.491, 12.071], [6.009, 9.909, 11.419], [9.0, 10.304, 5.513], [7.998, 3.427, 12.244], [5.268, 10.115, 8.616], [1.043, 3.939, 8.269], [8.203, 4.44, 5.73], [8.745, 9.49, 9.789], [9.071, 6.378, 14.355], [2.04, 1.35, 10.873], [4.714, 10.061, 13.995], [4.459, 1.349, 6.733], [2.403, 10.015, 15.737], [0.972, 0.906, 5.457], [5.469, 7.833, 9.843], [0.024, 10.211, 6.035], [4.357, 1.242, 12.093], [4.045, 9.175, 6.504], [5.588, 0.289, 12.756], [6.815, 3.069, 7.513], [0.403, 8.743, 5.514], [2.076, 5.134, 7.874], [9.358, 0.05, 8.725], [3.682, 5.298, 8.096], [0.218, 3.483, 5.32], [10.279, 6.094, 5.631], [7.656, 1.917, 5.394], [5.57, 6.216, 10.0], [5.735, 5.808, 11.541], [3.327, 1.653, 15.112], [3.591, 9.676, 10.687], [0.621, 7.326, 6.254], [4.082, 5.523, 9.648], [6.738, 1.076, 13.52], [5.117, 9.397, 10.1], [9.267, 7.982, 12.133], [2.228, 7.192, 6.043], [3.238, 0.146, 14.481], [4.264, 2.882, 6.205], [7.805, 0.562, 6.259], [8.265, 0.832, 7.804], [0.644, 2.021, 10.458], [5.727, 3.145, 10.019], [6.609, 5.422, 9.013], [6.435, 10.212, 6.254], [4.238, 3.925, 7.462], [0.961, 5.667, 11.557], [4.31, 6.599, 7.342], [0.593, 8.869, 10.241], [3.308, 7.849, 7.052], [3.016, 0.344, 11.653], [1.134, 7.75, 9.173], [10.136, 1.188, 9.581], [7.058, 3.302, 5.942], [9.725, 9.211, 11.135], [1.277, 6.457, 10.146], [5.545, 3.432, 5.325], [0.199, 7.421, 7.838], [10.224, 2.613, 11.657], [9.71, 7.275, 21.021], [6.396, 8.334, 17.037], [4.29, 3.699, 23.154], [0.408, 3.702, 24.628], [3.387, 7.432, 19.348], [6.343, 9.984, 18.338], [5.705, 5.454, 22.671], [3.176, 5.449, 22.866], [2.85, 0.198, 24.677], [6.93, 3.827, 20.516], [6.953, 1.948, 24.254], [0.59, 5.385, 20.587], [8.427, 5.449, 22.866], [6.954, 8.948, 24.254], [8.878, 7.24, 17.082], [2.34, 1.561, 18.355], [9.808, 3.65, 21.075], [8.099, 7.197, 24.678], [5.659, 3.702, 24.626], [5.702, 1.952, 22.669], [9.207, 0.246, 18.71], [1.705, 8.946, 24.256], [0.188, 0.165, 17.166], [4.511, 3.579, 20.981], [1.704, 5.448, 24.257], [4.291, 7.199, 23.155], [2.357, 10.457, 13.086], [4.572, 9.028, 18.81], [1.704, 1.948, 24.254], [0.408, 0.202, 24.628], [1.851, 3.98, 16.893], [9.541, 3.699, 23.154], [9.54, 7.2, 23.154], [0.408, 7.203, 24.63], [0.454, 1.953, 22.671], [10.109, 2.133, 18.931], [1.75, 3.838, 20.284], [8.626, 7.292, 19.327], [5.508, 5.349, 20.511], [3.177, 8.948, 22.866], [7.646, 1.504, 19.707], [8.511, 3.436, 19.389], [8.1, 0.198, 24.677], [10.112, 8.804, 18.877], [1.601, 1.46, 16.499], [7.787, 0.296, 17.253], [2.849, 7.196, 24.679], [3.176, 1.951, 22.865], [2.137, 9.084, 18.99], [8.426, 8.95, 22.866], [3.402, 0.201, 19.375], [2.85, 3.698, 24.68], [9.723, 5.403, 19.071], [9.54, 0.2, 23.153], [1.904, 0.346, 20.783], [5.81, 2.027, 20.56], [6.978, 6.367, 19.65], [4.289, 0.2, 23.153], [5.658, 0.203, 24.627], [0.455, 5.453, 22.672], [8.426, 1.95, 22.864], [5.658, 7.202, 24.63], [0.743, 9.048, 20.575], [0.454, 8.952, 22.67], [2.288, 6.508, 17.768], [7.982, 3.725, 17.542], [6.955, 5.448, 24.256], [5.705, 8.952, 22.671], [4.427, 7.021, 21.012], [8.025, 3.433, 14.854], [8.1, 3.698, 24.679], [0.841, 2.092, 20.553], [1.732, 7.091, 20.525], [9.1, 1.516, 13.612], [0.055, 8.5, 14.595], [4.292, 5.656, 18.771], [0.817, 6.63, 12.87], [4.546, 0.46, 21.036], [5.958, 2.661, 15.484], [2.136, 4.645, 11.888], [3.692, 5.637, 15.656], [5.359, 3.904, 13.798], [9.896, 0.157, 20.811], [4.466, 3.728, 17.313], [7.19, 5.259, 13.27], [3.277, 4.975, 17.134], [0.169, 2.359, 15.413], [0.842, 8.488, 16.723], [7.518, 7.573, 15.911], [7.71, 9.195, 19.461], [9.884, 5.127, 11.335], [6.618, 6.149, 15.53], [4.234, 3.788, 11.701], [5.184, 1.162, 18.705], [9.598, 4.339, 16.171], [7.685, 8.747, 14.722]]}, "structure_after_r2SCAN": {"cell_angstrom": [10.5, 10.5, 30.0], "elements": "O Si Si O O Si Si O O Si O O Si O O O O O Si O O O O O O O O O Si O O Si O O O Si Si O O O Si O O O Si O O Si O O Si Si Si O Si O O O O Si O O Si Si Si O Si Si O O O O O O Hf O Hf Hf O O O O Hf Hf O Hf O O O O O O Hf Hf O O Hf Hf O O Hf O O Hf Hf O O O O Hf Hf O O Hf O O Hf O O O O O Hf O O Hf O Hf O Hf O O O O Hf O O O Hf O O O O Hf O La O O O O La O O O O O La Tc O La Tc O O O La O La O", "tags": "011101000001011010001111010101010000000011110111101000111001010111011001112211222121221112221211221122122221111211211122121212111222221211221121111111111111111111111111", "positions_angstrom": [[0.079, 10.281, 7.673], [9.119, 3.665, 11.054], [9.985, 7.455, 13.342], [1.067, 3.451, 9.771], [1.404, 2.57, 7.469], [6.859, 3.74, 9.039], [5.028, 10.358, 7.037], [2.867, 2.865, 5.359], [10.083, 4.404, 7.692], [9.795, 4.608, 6.081], [2.537, 8.238, 8.441], [8.421, 3.573, 9.603], [1.362, 2.436, 5.847], [9.811, 10.418, 12.003], [6.025, 9.879, 11.388], [9.0, 10.304, 5.513], [7.992, 3.294, 12.107], [5.268, 10.115, 8.616], [1.043, 3.939, 8.269], [8.203, 4.44, 5.73], [8.721, 9.457, 9.725], [9.064, 6.41, 14.246], [2.08, 1.315, 10.762], [4.718, 10.12, 13.951], [4.459, 1.349, 6.733], [2.461, 10.158, 15.652], [0.972, 0.906, 5.457], [5.495, 7.814, 9.792], [0.024, 10.211, 6.035], [4.372, 1.221, 12.003], [4.045, 9.175, 6.504], [5.608, 0.297, 12.693], [6.815, 3.069, 7.513], [0.403, 8.743, 5.514], [2.076, 5.134, 7.874], [9.358, 0.05, 8.725], [3.682, 5.298, 8.096], [0.218, 3.483, 5.32], [10.279, 6.094, 5.631], [7.656, 1.917, 5.394], [5.567, 6.203, 9.969], [5.707, 5.824, 11.516], [3.23, 1.795, 14.852], [3.608, 9.612, 10.653], [0.621, 7.326, 6.254], [4.077, 5.515, 9.645], [6.755, 1.081, 13.451], [5.138, 9.366, 10.07], [9.199, 7.887, 11.947], [2.228, 7.192, 6.043], [3.245, 0.24, 14.35], [4.264, 2.882, 6.205], [7.805, 0.562, 6.259], [8.265, 0.832, 7.804], [0.681, 2.002, 10.412], [5.756, 3.161, 10.027], [6.623, 5.417, 9.001], [6.435, 10.212, 6.254], [4.238, 3.925, 7.462], [0.955, 5.644, 11.538], [4.31, 6.599, 7.342], [0.594, 8.856, 10.206], [3.308, 7.849, 7.052], [3.039, 0.314, 11.56], [1.139, 7.73, 9.158], [10.127, 1.186, 9.578], [7.058, 3.302, 5.942], [9.696, 9.166, 11.044], [1.258, 6.428, 10.126], [5.545, 3.432, 5.325], [0.199, 7.421, 7.838], [10.278, 2.58, 11.626], [9.628, 7.458, 20.519], [6.17, 8.717, 16.409], [4.226, 3.897, 22.639], [0.344, 3.899, 24.113], [3.324, 7.614, 18.849], [6.219, 10.273, 17.891], [5.641, 5.652, 22.156], [3.112, 5.646, 22.351], [2.786, 0.395, 24.162], [6.849, 4.003, 20.126], [6.89, 2.146, 23.739], [0.507, 5.574, 20.074], [8.363, 5.647, 22.351], [6.89, 9.145, 23.739], [8.658, 7.596, 16.638], [2.099, 1.797, 18.144], [9.74, 3.859, 20.549], [8.035, 7.395, 24.163], [5.595, 3.9, 24.111], [5.639, 2.149, 22.154], [9.116, 0.437, 18.179], [1.641, 9.144, 23.741], [0.076, 0.37, 16.7], [4.405, 3.793, 20.447], [1.64, 5.645, 23.742], [4.227, 7.397, 22.64], [2.358, 10.448, 12.987], [4.51, 9.231, 18.334], [1.64, 2.146, 23.739], [0.345, 0.399, 24.112], [1.794, 4.102, 16.569], [9.478, 3.896, 22.639], [9.477, 7.398, 22.639], [0.344, 7.401, 24.115], [0.39, 2.15, 22.156], [9.956, 2.36, 18.386], [1.667, 4.051, 19.772], [8.544, 7.48, 18.849], [5.444, 5.548, 20.023], [3.113, 9.146, 22.351], [7.474, 1.665, 19.174], [8.382, 3.62, 18.952], [8.036, 0.395, 24.162], [10.033, 8.983, 18.396], [1.559, 1.701, 16.181], [7.618, 0.586, 16.709], [2.785, 7.393, 24.164], [3.112, 2.148, 22.35], [2.068, 9.276, 18.542], [8.362, 9.147, 22.351], [3.298, 0.378, 18.941], [2.786, 3.896, 24.165], [9.649, 5.62, 18.512], [9.476, 0.397, 22.638], [1.845, 0.493, 20.389], [5.684, 2.252, 20.069], [6.909, 6.531, 19.125], [4.226, 0.397, 22.638], [5.594, 0.401, 24.112], [0.391, 5.651, 22.157], [8.362, 2.148, 22.349], [5.594, 7.4, 24.115], [0.672, 9.237, 20.087], [0.391, 9.15, 22.155], [2.242, 6.715, 17.248], [7.75, 3.958, 17.161], [6.891, 5.645, 23.741], [5.641, 9.15, 22.156], [4.364, 7.217, 20.501], [8.145, 3.505, 14.648], [8.036, 3.895, 24.164], [0.794, 2.265, 19.974], [1.658, 7.27, 20.002], [9.1, 1.476, 13.499], [-0.112, 8.652, 14.316], [4.253, 5.858, 18.273], [0.807, 6.669, 12.813], [4.513, 0.622, 20.524], [6.18, 2.725, 15.509], [2.108, 4.62, 11.918], [3.541, 5.736, 15.167], [5.461, 3.915, 13.745], [9.837, 0.391, 20.226], [4.447, 3.932, 16.852], [7.256, 5.202, 13.081], [3.219, 5.133, 16.689], [0.199, 2.558, 15.078], [0.799, 8.647, 16.348], [7.289, 7.758, 15.505], [7.627, 9.39, 18.882], [9.877, 5.077, 11.358], [6.473, 6.283, 15.262], [4.237, 3.784, 11.73], [5.004, 1.414, 18.17], [9.645, 4.505, 15.89], [7.472, 8.608, 14.068]]}, "run_times": ["melt and quench of 2 cells with the learned potential PET-MAD, 64 runs (168 atoms): 2,134 to 11,784 s each on 4 vCPUs (AMD EPYC, Intel Xeon).", "r²SCAN relaxation, 128 runs (168 atoms): 155 to 1,141 s each on 16 vCPUs (AMD EPYC, Intel Xeon).", "HSE06 single point, 4 runs (168 atoms): 984 to 2,833 s each on 16 vCPUs (AMD EPYC, Intel Xeon)."]}